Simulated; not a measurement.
{"material": "amorphous SiO₂/largely crystalline HfO₂ with an oxide layer of 75% Sn and 25% Sc", "family": "dipole layers between amorphous silica and largely crystalline hafnia", "design": {"dopant": "Sc", "codopant": "Sn", "share": 75}, "added_cations_1e14_per_cm2": {"Sc": 1.81, "Sn": 5.44}, "method": "Learned potentials made this structure. NEP89 quenched the two films, and PET-MAD relaxed them, and then, with every mass set to 25 u, melted the middle of the stack at 5000 K, held it at 3200 K for 4.5 ps, cooled it to 1400 K in 9 ps and then to 100 K, and relaxed it. r²SCAN at 500 eV (PAW, Γ point, dipole correction) then relaxed it for up to 12 steps, towards 0.12 eV/Å. Atoms tagged 0 stayed where the potentials put them, and those tagged 2 moved as one body. The undoped stacks' and crystalline oxides' values were calculated beforehand in the DFT code, with the same PAW files. A threshold shift is the vacuum step of a blank, which is the same stack with a layer of HfO₂, less this stack's.", "check_against_measurements": "This method missed its check: for six elements, differences between mean shifts were 0.32 V off, where 0.25 was allowed and predicting no change gives 0.44. That supports a large change's direction, and not its size. The other quantities are unchecked. Measured with Sc alone, in other stacks: −0.05 V for a whole film of its oxide, with fixed charge taken out (Adachi et al., ECS Transactions 11(4), 157, 2007). No measured shift was compared for Sn.", "limits": "There is no silicon channel, gate metal or fixed charge, and the layer was put at the interface by hand. The potentials have no explicit long-range electrostatics. PET-MAD's energies favour large dipoles more than r²SCAN's do, so it probably exaggerates differences between layers. The slab's free faces can set its gap. The melt's height is fixed by an assumed volume for each oxide, which the added thickness mostly repeats.", "note": "This is one small glass. Its step scatters from glass to glass by 0.6 to 1.2 V, depending on the layer, so only the mean of many is a prediction. A state's shares are as the DFT code divides it among the atoms, and another division would give other shares.", "zero_of_the_shifts": "The blank only adds HfO₂ to HfO₂, which should shift nothing, yet its vacuum step lies 0.26 ± 0.05 V from that of the stack with no layer, for an unknown cause. So the zero of these shifts is unsure by about that much, and those from the blank were mostly more negative than the measured ones. This layer's mean shift is negative from the blank and positive from the stack with no layer, so the calculation doesn't show which way it moves a threshold.", "threshold_shift_of_all_cells_V": {"mean": -0.063, "standard_error": 0.071, "cells": 120, "mean_from_the_stack_with_no_layer": 0.221}, "r2SCAN": {"vacuum_step_hafnia_less_silica_eV": -1.935, "slab_gap_eV": 2.916, "highest_filled_state_shares": {"O": 0.94, "Si": 0.0, "Hf": 0.06, "Sn": 0.0, "Sc": 0.0}, "lowest_empty_state_shares": {"O": 0.58, "Si": 0.03, "Hf": 0.03, "Sn": 0.35, "Sc": 0.0}, "threshold_shift_V": 1.388, "largest_force_left_eV_per_angstrom": 0.113, "dopants": {"Sc": {"effective_coordination_number": 5.72, "oxygen_bond_angstrom": 2.118, "share_of_its_oxygens_on_Si": 0.31, "share_of_its_oxygens_on_Hf": 0.62}, "Sn": {"effective_coordination_number": 4.87, "oxygen_bond_angstrom": 2.024, "share_of_its_oxygens_on_Si": 0.48, "share_of_its_oxygens_on_Hf": 0.43}}, "Si_O_Si_bridges": 41, "oxygens_on_one_Si": 14, "O_O_bonds": 0}, "structure_from_the_learned_potentials": {"cell_angstrom": [10.5, 10.5, 29.0], "elements": "O O Si Si O O O O O Si O O O Si Si Si O O Si O Si O O Si O Si O Si O O O O O O O Si Si O Si O Si Si Si O O O Si Si O Si O O O O Si O O Si O O O O O O Si O O O O O Si O Hf O O O O Hf Hf Hf O O O O O Hf O Hf O Hf O O O O Hf Hf O O Hf O O O Hf Hf Hf O O O O Hf O O Hf O O Hf Hf O O O O O O O O Hf O Hf O O O O Hf O O O Hf Hf O Hf O O Hf O O O O Sn O O O Sn O O O Sn O Sn Sc Sc O Sn Sn O O O O", "tags": "01011100010100111110101100111011011000000010000101000001101110110101001122121222111121212111222212121112122211222112112212211112111212212221121211111111111111111111111", "positions_angstrom": [[4.548, 9.423, 6.219], [9.902, 3.636, 9.165], [1.286, 8.733, 8.828], [0.381, 2.456, 9.673], [3.857, 4.418, 16.326], [4.019, 2.445, 10.872], [8.358, 1.677, 8.39], [8.595, 7.397, 7.683], [8.01, 4.345, 7.495], [4.754, 6.392, 10.207], [7.079, 8.586, 5.73], [10.059, 1.537, 10.742], [4.397, 6.359, 8.606], [4.321, 5.8, 7.11], [4.412, 9.424, 11.125], [3.861, 0.782, 15.678], [9.136, 8.599, 10.343], [5.143, 0.982, 14.763], [7.572, 5.298, 11.063], [0.946, 1.65, 8.372], [9.32, 7.326, 9.233], [2.76, 8.645, 8.141], [6.038, 1.458, 9.65], [4.274, 5.722, 15.494], [8.089, 6.135, 5.503], [7.242, 4.876, 6.15], [5.529, 10.19, 11.97], [4.406, 1.502, 9.616], [4.002, 10.454, 9.902], [6.336, 0.711, 5.248], [5.853, 6.224, 15.438], [6.113, 5.516, 10.33], [6.229, 2.314, 7.287], [3.027, 9.254, 12.006], [2.573, 3.806, 12.678], [0.662, 1.818, 6.761], [0.393, 9.435, 6.154], [3.767, 2.085, 8.221], [6.037, 2.273, 5.689], [2.039, 2.406, 6.185], [8.977, 3.139, 7.958], [6.831, 1.205, 8.287], [1.703, 10.108, 11.596], [0.237, 0.528, 5.855], [6.647, 10.227, 7.666], [4.456, 2.57, 5.548], [3.451, 2.866, 6.804], [9.315, 9.114, 11.904], [1.895, 8.942, 5.712], [2.566, 2.656, 11.537], [9.952, 2.892, 6.676], [6.951, 3.549, 5.178], [3.434, 4.455, 7.086], [9.718, 8.455, 5.56], [8.378, 7.651, 6.095], [4.914, 7.979, 10.591], [1.596, 3.217, 10.383], [3.227, 8.516, 6.567], [0.346, 9.587, 12.315], [9.875, 2.183, 13.82], [1.989, 1.184, 11.976], [3.613, 6.975, 6.239], [7.999, 3.71, 11.195], [3.61, 5.806, 11.243], [6.135, 9.835, 6.169], [8.665, 6.086, 10.067], [0.512, 7.299, 9.005], [3.696, 7.078, 16.297], [0.296, 9.447, 7.767], [5.799, 5.492, 6.544], [2.847, 5.454, 12.652], [1.393, 9.742, 10.061], [1.565, 0.143, 22.293], [5.4, 8.898, 21.813], [6.149, 8.602, 14.317], [0.196, 0.147, 23.765], [1.25, 7.083, 19.984], [9.402, 1.893, 23.393], [1.564, 7.144, 22.291], [9.402, 8.892, 23.395], [6.159, 8.502, 17.879], [9.955, 0.981, 16.244], [8.108, 7.705, 16.168], [6.301, 7.174, 20.081], [5.445, 7.146, 23.772], [2.585, 0.004, 18.367], [8.257, 0.143, 23.821], [0.04, 5.414, 19.687], [2.677, 1.893, 22.009], [5.207, 5.245, 19.68], [1.529, 1.875, 18.276], [6.571, 5.427, 18.19], [0.197, 7.146, 23.766], [8.256, 3.644, 23.82], [4.149, 8.892, 23.396], [6.813, 7.144, 22.298], [1.2, 5.103, 18.006], [0.149, 5.399, 21.808], [9.228, 9.395, 16.274], [7.925, 1.894, 22.009], [9.435, 5.805, 14.64], [9.178, 7.123, 19.876], [7.779, 3.795, 18.234], [1.564, 3.644, 22.292], [10.37, 9.002, 19.662], [8.256, 7.143, 23.822], [5.445, 0.145, 23.77], [7.926, 5.394, 22.008], [1.148, 3.494, 15.959], [2.792, 3.655, 17.858], [7.927, 8.893, 22.009], [5.445, 3.645, 23.772], [4.149, 5.393, 23.398], [2.5, 0.783, 14.726], [6.651, 3.67, 20.154], [4.15, 1.892, 23.398], [5.667, 1.83, 19.609], [3.566, 5.709, 18.765], [0.15, 8.898, 21.809], [5.399, 5.398, 21.814], [1.298, 3.736, 20.234], [0.196, 3.645, 23.764], [3.004, 3.644, 23.82], [4.253, 0.405, 19.386], [1.105, 9.072, 17.981], [0.16, 1.907, 19.743], [3.935, 9.813, 16.439], [6.814, 0.142, 22.298], [6.587, 0.071, 20.198], [7.726, 0.04, 15.351], [3.506, 8.568, 18.903], [3.005, 0.143, 23.82], [10.372, 5.041, 16.298], [0.149, 1.898, 21.807], [2.678, 8.894, 22.005], [9.529, 0.323, 19.765], [9.401, 5.393, 23.394], [6.813, 3.644, 22.298], [5.398, 1.899, 21.814], [7.841, 7.202, 18.324], [0.166, 8.982, 15.058], [3.004, 7.143, 23.819], [5.282, 9.039, 19.681], [2.677, 5.394, 22.007], [1.48, 6.332, 12.808], [8.565, 3.587, 16.3], [4.261, 3.332, 19.236], [6.478, 10.489, 13.632], [8.316, 10.408, 12.273], [7.271, 1.962, 13.505], [1.077, 6.573, 15.936], [8.347, 1.943, 15.275], [1.522, 0.056, 20.155], [9.084, 7.952, 13.036], [6.79, 2.114, 17.983], [0.319, 7.238, 14.141], [3.531, 1.712, 16.965], [0.903, 1.765, 15.11], [7.574, 6.769, 14.234], [2.306, 7.148, 18.007], [3.776, 5.71, 13.951], [8.696, 2.059, 12.048], [5.301, 8.288, 16.102], [9.157, 5.583, 17.88], [7.375, 5.902, 12.536], [8.925, 8.948, 18.191], [9.377, 3.474, 19.376]]}, "structure_after_r2SCAN": {"cell_angstrom": [10.5, 10.5, 29.0], "elements": "O O Si Si O O O O O Si O O O Si Si Si O O Si O Si O O Si O Si O Si O O O O O O O Si Si O Si O Si Si Si O O O Si Si O Si O O O O Si O O Si O O O O O O Si O O O O O Si O Hf O O O O Hf Hf Hf O O O O O Hf O Hf O Hf O O O O Hf Hf O O Hf O O O Hf Hf Hf O O O O Hf O O Hf O O Hf Hf O O O O O O O O Hf O Hf O O O O Hf O O O Hf Hf O Hf O O Hf O O O O Sn O O O Sn O O O Sn O Sn Sc Sc O Sn Sn O O O O", "tags": "01011100010100111110101100111011011000000010000101000001101110110101001122121222111121212111222212121112122211222112112212211112111212212221121211111111111111111111111", "positions_angstrom": [[4.548, 9.423, 6.219], [9.928, 3.642, 9.144], [1.286, 8.733, 8.828], [0.403, 2.468, 9.658], [4.152, 4.351, 16.1], [4.034, 2.388, 10.872], [8.358, 1.677, 8.39], [8.595, 7.397, 7.683], [8.01, 4.345, 7.495], [4.843, 6.34, 10.154], [7.079, 8.586, 5.73], [10.117, 1.528, 10.727], [4.397, 6.359, 8.606], [4.321, 5.8, 7.11], [4.492, 9.391, 11.023], [4.072, 0.718, 15.408], [9.142, 8.601, 10.268], [5.177, 0.934, 14.313], [7.652, 5.213, 10.933], [0.946, 1.65, 8.372], [9.339, 7.314, 9.194], [2.76, 8.645, 8.141], [6.049, 1.475, 9.646], [4.551, 5.64, 15.252], [8.089, 6.135, 5.503], [7.242, 4.876, 6.15], [5.695, 10.13, 11.752], [4.423, 1.483, 9.592], [4.04, 10.419, 9.814], [6.336, 0.711, 5.248], [6.121, 6.141, 15.2], [6.21, 5.476, 10.2], [6.229, 2.314, 7.287], [3.128, 9.281, 11.951], [2.598, 3.8, 12.645], [0.662, 1.818, 6.761], [0.393, 9.435, 6.154], [3.767, 2.085, 8.221], [6.037, 2.273, 5.689], [2.039, 2.406, 6.185], [8.977, 3.139, 7.958], [6.831, 1.205, 8.287], [1.786, 10.11, 11.556], [0.237, 0.528, 5.855], [6.647, 10.227, 7.666], [4.456, 2.57, 5.548], [3.451, 2.866, 6.804], [9.391, 9.112, 11.804], [1.895, 8.942, 5.712], [2.588, 2.64, 11.523], [9.952, 2.892, 6.676], [6.951, 3.549, 5.178], [3.434, 4.455, 7.086], [9.718, 8.455, 5.56], [8.378, 7.651, 6.095], [4.963, 7.914, 10.568], [1.629, 3.205, 10.367], [3.227, 8.516, 6.567], [0.436, 9.518, 12.238], [9.954, 2.035, 13.806], [2.01, 1.175, 11.998], [3.613, 6.975, 6.239], [8.054, 3.627, 11.08], [3.723, 5.66, 11.115], [6.135, 9.835, 6.169], [8.751, 6.044, 10.008], [0.512, 7.299, 9.005], [3.99, 7.023, 16.017], [0.296, 9.447, 7.767], [5.799, 5.492, 6.544], [2.968, 5.414, 12.526], [1.44, 9.776, 10.024], [2.117, 0.022, 21.854], [5.952, 8.776, 21.375], [6.382, 8.521, 14.034], [0.748, 0.026, 23.327], [1.737, 6.981, 19.625], [9.954, 1.772, 22.954], [2.116, 7.022, 21.853], [9.954, 8.77, 22.957], [6.561, 8.442, 17.511], [9.995, 0.93, 16.239], [8.416, 7.57, 15.91], [6.815, 7.086, 19.678], [5.997, 7.025, 23.333], [3.042, -0.133, 17.986], [8.808, 0.022, 23.382], [0.507, 5.323, 19.293], [3.229, 1.772, 21.57], [5.64, 5.109, 19.28], [1.848, 1.688, 17.753], [6.998, 5.33, 17.808], [0.749, 7.025, 23.327], [8.808, 3.522, 23.381], [4.701, 8.771, 22.958], [7.365, 7.022, 21.859], [1.63, 5.078, 17.619], [0.701, 5.278, 21.37], [9.348, 9.35, 16.003], [8.477, 1.772, 21.571], [9.755, 5.765, 14.327], [9.675, 7.004, 19.523], [8.29, 3.792, 17.901], [2.116, 3.522, 21.853], [10.822, 8.872, 19.286], [8.808, 7.021, 23.384], [5.997, 0.024, 23.332], [8.477, 5.273, 21.57], [1.464, 3.411, 15.651], [3.128, 3.512, 17.632], [8.479, 8.771, 21.571], [5.997, 3.524, 23.333], [4.701, 5.272, 22.959], [2.56, 0.616, 14.774], [7.172, 3.487, 19.697], [4.702, 1.771, 22.96], [6.172, 1.698, 19.105], [3.999, 5.66, 18.507], [0.702, 8.776, 21.37], [5.951, 5.277, 21.376], [1.91, 3.577, 19.716], [0.748, 3.523, 23.325], [3.556, 3.523, 23.381], [4.722, 0.316, 19.018], [1.559, 8.941, 17.66], [0.594, 1.757, 19.319], [4.282, 9.744, 16.15], [7.366, 0.021, 21.86], [7.09, -0.012, 19.732], [7.783, -0.059, 15.186], [3.956, 8.489, 18.551], [3.556, 0.022, 23.382], [10.748, 4.986, 15.923], [0.701, 1.777, 21.368], [3.23, 8.772, 21.567], [9.982, 0.194, 19.447], [9.953, 5.272, 22.955], [7.365, 3.522, 21.859], [5.95, 1.777, 21.375], [8.242, 7.104, 18.016], [0.351, 9.05, 14.849], [3.556, 7.022, 23.38], [5.724, 8.958, 19.301], [3.229, 5.272, 21.569], [1.688, 6.409, 12.613], [8.943, 3.634, 15.954], [4.757, 3.23, 18.87], [6.638, 10.444, 13.405], [8.419, 10.407, 12.185], [7.379, 1.967, 13.48], [1.364, 6.599, 15.622], [8.332, 1.869, 15.329], [2.004, -0.003, 19.755], [9.186, 7.94, 12.921], [7.319, 2.059, 17.362], [0.521, 7.314, 13.914], [4.027, 1.651, 16.732], [0.964, 1.629, 15.079], [7.83, 6.67, 14.03], [2.696, 7.064, 17.683], [3.988, 5.659, 13.747], [8.818, 2.083, 12.066], [5.59, 8.199, 15.806], [9.578, 5.493, 17.57], [7.471, 5.786, 12.408], [9.298, 8.854, 17.906], [9.883, 3.405, 19.052]]}, "run_times": ["melt and quench of 2 cells with the learned potential PET-MAD, 64 runs (167 atoms): 2,119 to 5,516 s each on 4 vCPUs (AMD EPYC, Intel Xeon).", "r²SCAN relaxation, 127 runs (167 atoms): 116 to 1,240 s each on 16 vCPUs (AMD EPYC, Intel Xeon).", "HSE06 single point, 4 runs (167 atoms): 439 to 842 s each on 16 vCPUs (AMD EPYC, Intel Xeon)."]}